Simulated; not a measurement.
{"formula": "La3CoInS7", "space_group": "P6_3", "property": "effective masses", "method": {"name": "r²SCAN without spin–orbit coupling or phonons, as the bare bands' conductivity masses, averaged over each edge's carriers at 300 K", "program": "The DFT code and BoltzTraP2 26.3.1", "known_error": "We have no test on magnets or on bands as narrow as its electrons' and holes', whose masses depend strongly on the functional, and whose real carriers often hop as small polarons."}, "notes": ["A carrier's mass is the harmonic mean over directions.", "The distance to the next band is the least at one k-point, among the states within 0.1 eV of the edge.", "The masses are averaged over magnetic domains.", "Spin–orbit coupling on its heavy atoms can change the masses markedly.", "The moments are held in their order, which a real crystal may have lost at 300 K. Another order, even of nearly the same energy, can halve or double a heavy mass.", "Values are capped at 50 mₑ. A heavier mass is only rough, and the interpolation's noise can make it far too light.", "The remaining notes are on the crystal's structure and ground state.", "r²SCAN can choose the wrong magnetic order, or give one to a crystal that really has none."], "caution": "Some of these results are doubtful; see the notes after them.", "values": {"electron_mass_mₑ": 16, "electron_masses_by_direction_mₑ": {"in the ab plane": "over 50", "along c": 5.3}, "electron_density_of_states_mass_mₑ": 7.7, "effective_density_of_conduction_states_at_300_K_per_cm3": 5.4e+20, "distance_to_the_next_conduction_band_of_its_spin_eV": 0.2, "hole_mass_mₑ": 8.0, "hole_masses_by_direction_mₑ": {"in the ab plane": 18, "along c": 3.8}, "hole_density_of_states_mass_mₑ": 4.5, "effective_density_of_valence_states_at_300_K_per_cm3": 2.4e+20, "distance_to_the_next_valence_band_of_its_spin_eV": 0.02}, "structure": {"cell": {"a": 10.155, "c": 6.353}, "sites": [["La", "6c", 0.1515, 0.3736, 0], ["Co", "2a", 0, 0, 0.1869], ["In", "2b", "1/3", "2/3", 0.5713], ["S", "2b", "1/3", "2/3", 0.193], ["S", "6c", 0.0822, 0.5669, 0.7372], ["S", "6c", 0.0942, 0.2243, 0.4191]], "relaxed_in": "r²SCAN", "starting_structure": "a measured one from the Crystallography Open Database"}, "ground_state": {"method": "r²SCAN", "program": "dft", "energy_above_hull_meV_per_atom": 29, "magnetic_order": "antiferromagnetic"}, "notes_on_the_results": {"notes": ["Electrons: 900 mₑ in the ab plane and 5.26 along c, with a harmonic mean of 15.6. Their density-of-states mass, with all bands and valleys, is 7.73 mₑ. At the edge's own wavevector, the next band of its spin lies 0.50 eV higher. Among the states within 0.1 eV of the edge, that vertical distance falls to about 0.20 eV.", "The gap of these bands, 0.96 eV, is well under HSE06's, 2.17, but HSE06 can overstate the gaps of such compounds, so either may be the nearer.", "The magnetic cell is twice as large as the crystal's primitive cell. That folds the bands, so the next band can be the same one, brought from another wavevector.", "The remaining notes are on the crystal's structure and ground state.", "In its magnetic order, a distortion shifts atoms by up to 0.02 Å, which is averaged out in the structure that is given.", "Without a U, the gap in r²SCAN of a compound with moments on an open d shell can be several times too narrow."]}, "run_times": {"this_property": ["r²SCAN single point with band energies, 8 runs (48 atoms, 48 k-points, spin-polarised): from 2.3 min (bands at 1 k-point) to 16 min (bands at 190 k-points) on 16 vCPUs (AMD EPYC), summing to 73 min.", "BoltzTraP2, band interpolation and Boltzmann transport (48 atoms, 22 bands, 334 irreducible k-points): 4 s on 4 vCPUs (AMD EPYC).", "Together these used 20 vCPU-hours."]}}